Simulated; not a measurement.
{"formula": "Mg2Pd5As2", "space_group": "P4/mmm", "property": "relaxed structure and formation energy", "method": {"name": "r²SCAN", "program": "dft", "known_error": "On compounds other than oxides and halides in our tests, it missed measured formation enthalpies by 0.06 eV per atom and volumes by 1.6% on average. Its competing phases and elements may have used any of our builds. Put on one zero, their energies agreed within 0.13 meV per atom in nine of ten, but about one magnetic run in fifty ended in another state."}, "notes": ["The hull is built from a list of measured and predicted phases of these elements, in the same method. Most of those were relaxed by a learned potential and then loosely by DFT, which in a few left the potential's cell as it was.", "In our tests the cohesive energies of 22 transition metals missed by 0.4 eV per atom on average, and a compound carries its elements' errors in proportion.", "The states at the Fermi level are averaged over about 0.1 eV.", "A label such as Mg1 counts that element's sites, in the structure's order.", "The formation energy is relative to hcp Mg, fcc Pd (ferromagnetic in r²SCAN, unlike the real metal; the moments lower that metal by about 10 meV per Pd atom) and black As (not its usual form).", "Our list of phases has no other structure of this formula, so none was compared."], "structure": {"cell": {"a": 4.214, "c": 8.427}, "sites": [["Mg", "1a", 0, 0, 0], ["Mg", "1b", 0, 0, 0.5], ["Pd", "1c", 0.5, 0.5, 0], ["Pd", "4i", 0, 0.5, 0.2211], ["As", "2h", 0.5, 0.5, 0.3596]], "relaxed_in": "r²SCAN", "before_relaxation": {"source": "a guess, made by putting other elements into a known structure and scaling its cell", "space_group": "P4/mmm", "cell": {"a": 4.223, "c": 8.533}, "sites": [["Mg", "1a", 0, 0, 0], ["Mg", "1b", 0, 0, 0.5], ["Pd", "1c", 0.5, 0.5, 0], ["Pd", "4i", 0, 0.5, 0.2266], ["As", "2h", 0.5, 0.5, 0.3566]]}}, "values": {"formation_energy_eV_per_atom": -0.503, "energy_above_hull_meV_per_atom": 76, "cohesive_energy_eV_per_atom": 3.8, "band_gap_eV": 0.0, "states_at_fermi_level_per_eV_per_atom": 0.31, "unenhanced_sommerfeld_coefficient_mJ_per_K2_per_mol_of_atoms": 0.74, "density_g_per_cm3": 8.11, "volume_Å3_per_atom": 16.63, "magnetic_order": "none", "dimensions_of_bonding": 3, "is_polar": false, "nearest_neighbours_Å": {"As–As": 2.37, "Pd–As": 2.41, "Mg–Pd": 2.81, "Pd–Pd": 2.81}, "neighbours": {"Mg1": "12 Pd (8 at 2.81 and 4 at 2.98 Å) [cuboctahedron]", "Mg2": "8 Pd at 3.16 Å and 8 As at 3.21 Å", "Pd1": "8 Pd at 2.81 Å, 4 Mg at 2.98 Å and 2 As at 3.03 Å", "Pd2": "2 As at 2.41 Å (122° apart), 4 Mg (2 at 2.81 and 2 at 3.16 Å) and 6 Pd (2 at 2.81 and 4 at 2.98 Å)", "As": "1 As at 2.37 Å, 5 Pd (4 at 2.41 and 1 at 3.03 Å) and 4 Mg at 3.21 Å"}, "lowest_mixture_of_other_formulas": [{"formula": "Mg2Pd5As", "space_group": "Pbam", "share_of_atoms": 0.762, "formation_energy_eV_per_atom": -0.615, "structure_is_from": "Alexandria"}, {"formula": "PdAs2", "space_group": "Pa-3", "share_of_atoms": 0.143, "formation_energy_eV_per_atom": -0.345, "structure_is_from": "the Materials Project"}, {"formula": "MgPdAs", "space_group": "I4/mmm", "share_of_atoms": 0.095, "formation_energy_eV_per_atom": -0.636, "structure_is_from": "our own calculations"}], "energy_above_that_mixture_meV_per_atom": 76}, "notes_on_the_results": {"notes": ["DFT reaches this structure both by itself and after a learned potential has taken the relaxation's first steps. No distortion of lower symmetry was looked for, except any that an order of spins or orbitals brings, so the crystal may be unstable against one.", "Through its 8 As, Mg2 shares faces with 4 Mg, and edges with 4 Mg. That count leaves out Pd.", "No lower state came from starting with parallel spins."]}, "run_times": {"relaxation_and_ground_state": ["The learned potential PET-MAD, first guess at the structure, which DFT may not use (9 atoms): 12 s on 4 vCPUs (Intel Xeon).", "r²SCAN single point, 6 runs (9 atoms): from 5 s (216 k-points, light settings) to 19 s (576 k-points) on 4 vCPUs, summing to 68 s.", "r²SCAN relaxation, 3 runs (9 atoms): from 11 s (100 k-points, 4 steps) to 30 s (294 k-points, 8 steps) on 4 vCPUs (Intel Xeon), summing to 61 s.", "r²SCAN single point with band energies (9 atoms, 294 k-points, bands at 158 k-points): 10 s on 16 vCPUs (Intel Xeon).", "Together these used 12 vCPU-minutes."]}}